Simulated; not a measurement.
{"formula": "Y4SiSe2S", "space_group": "P2/m", "property": "Bader charges", "method": {"name": "r²SCAN, with Bader's analysis of the density", "program": "our DFT code", "known_error": "In our tests on over 100 crystals, our DFT code's and VASP's mean charges of an element differed by 0.01 e in the median, and by about 0.3 e at most, in perchlorates, where our DFT code's match a calculation with all the electrons."}, "notes": ["A Bader charge is not an oxidation state: in a salt it's usually smaller, and in an alloy it also counts how the atoms share the space.", "Our own script averages the atoms' charges, and gives any maximum of the density on a bond between two like atoms of a non-metal or metalloid to those atoms.", "Electrons between the atoms, as in an electride, count as an atom's unless the density has a maximum there."], "values": {"mean_charges_e": {"Y": 1.74, "Si": -2.22, "Se": -1.53, "S": -1.67}, "mean_basin_volumes_Å3": {"Y": 15.9, "Si": 33.0, "Se": 32.2, "S": 28.4}}, "structure": {"cell": {"a": 6.992, "b": 4.046, "c": 7.092, "beta": 109.23}, "sites": [["Y", "2m", 0.2522, 0, 0.7681], ["Y", "2n", 0.2417, 0.5, 0.2337], ["Si", "1a", 0, 0, 0], ["Se", "1f", 0, 0.5, 0.5], ["Se", "1g", 0.5, 0, 0.5], ["S", "1e", 0.5, 0.5, 0]], "relaxed_in": "r²SCAN", "starting_structure": "a calculated one from the Alexandria database"}, "ground_state": {"method": "r²SCAN", "program": "our DFT code", "energy_above_hull_meV_per_atom": 6, "magnetic_order": "none"}, "run_times": {"this_property": ["Our DFT code, r²SCAN single point with Bader charges (8 atoms, 432 k-points): 10 s on 16 vCPUs (AMD EPYC)."]}}